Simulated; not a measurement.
{"formula": "Cs2HgSn3Se8", "space_group": "P2_12_12_1", "property": "relaxed structure and ground state", "method": {"name": "r²SCAN", "program": "ABINIT 10.8.3", "in_general": "The crystal is relaxed with density functional theory in ABINIT, a plane-wave PAW code, using r²SCAN, a meta-GGA functional, with spin. DFT starts from a learned potential's guess (PET-MAD or PET-OMat) where that lies near the starting structure, and from the starting structure too where the guess goes far. A few collinear magnetic orders are tried wherever a moment survives, and the relaxation keeps the starting symmetry unless such an order lowers it. All this is at 0 K, for perfectly ordered crystals, without zero-point energy, spin–orbit coupling, a Hubbard U or long-range dispersion forces. ABINIT's PAW files are the JTH set, which was made with PBE."}, "structure": {"cell": {"a": 8.06, "b": 13.096, "c": 18.777}, "sites": [["Cs", "4a", 0.2412, 0.1943, 0.1586], ["Cs", "4a", 0.2482, 0.1243, 0.55], ["Hg", "4a", 0.0194, 0.9992, 0.3479], ["Sn", "4a", 0.0132, 0.4773, 0.653], ["Sn", "4a", 0.2335, 0.43, 0.9843], ["Sn", "4a", 0.2352, 0.4478, 0.3226], ["Se", "4a", 0.0027, 0.1106, 0.9493], ["Se", "4a", 0.0075, 0.0997, 0.7384], ["Se", "4a", 0.0249, 0.8803, 0.2304], ["Se", "4a", 0.0314, 0.8724, 0.4607], ["Se", "4a", 0.2335, 0.6314, 0.1575], ["Se", "4a", 0.236, 0.6212, 0.9513], ["Se", "4a", 0.235, 0.8629, 0.8517], ["Se", "4a", 0.237, 0.6387, 0.3565]], "relaxed_in": "r²SCAN", "starting_structure": "a measured one from the Crystallography Open Database", "before_relaxation": {"space_group": "P2_12_12_1", "cell": {"a": 7.92, "b": 12.666, "c": 18.538}, "sites": [["Cs", "4a", 0.2402, 0.1832, 0.1584], ["Cs", "4a", 0.2488, 0.1242, 0.5498], ["Hg", "4a", 0.0189, 0.9973, 0.3472], ["Sn", "4a", 0.01, 0.4798, 0.6531], ["Sn", "4a", 0.2326, 0.4255, 0.9847], ["Sn", "4a", 0.2382, 0.4464, 0.3223], ["Se", "4a", 0.0059, 0.1164, 0.9496], ["Se", "4a", 0.0127, 0.1059, 0.7381], ["Se", "4a", 0.027, 0.8781, 0.2291], ["Se", "4a", 0.0354, 0.8682, 0.4592], ["Se", "4a", 0.2345, 0.6315, 0.1593], ["Se", "4a", 0.2362, 0.6218, 0.9526], ["Se", "4a", 0.2376, 0.8602, 0.8518], ["Se", "4a", 0.2431, 0.6429, 0.3557]]}}, "values": {"volume_Å3_per_atom": 35.39, "density_g_per_cm3": 4.87, "formation_energy_eV_per_atom": -0.724, "band_gap_eV": 1.54, "least_direct_gap_eV": 1.55, "magnetic_order": "none"}, "measured": ["Measured at an unlisted temperature: a = 7.920 Å, b = 12.666 Å and c = 18.538 Å (Morris et al., Chemistry of Materials, 2013; COD 4001815). The relaxed volume is 6.6% larger. In the measured cell, the relaxed fractional coordinates put every atom within 0.15 Å of its measured place. One Cs atom's nearest Cs in the measured crystal lies at 4.38 Å, and in the relaxed one those two lie 4.64 Å apart. Either the calculation or the measurement may be at fault, since published coordinates are often much less sure than the cell."], "notes_on_the_results": {"notes": ["Relaxed Cs₂HgSn₃Se₈: space group P2_12_12_1, 56 atoms in the primitive cell, 35.39 Å³ per atom, 4.87 g/cm³", "Neighbours: Cs1 has 11 Se at 3.71 to 4.66 Å, 2 Sn at 4.50 and 4.53 Å and 1 Hg at 4.51 Å [1 more Se at 5.22 Å]. Cs2 has 9 Se at 3.73 to 4.16 Å. Hg has 4 Se (2 at 2.68, 1 at 2.69 and 1 at 2.70 Å) [HgSe₄ tetrahedron, angles 97 to 117°]. Sn1, Sn2 and Sn3 have 4 Se at 2.48 to 2.60 Å [SnSe₄ tetrahedron, angles 96 to 118°]. Se1 and Se6 have 2 Sn at 2.56 to 2.60 Å (83 to 100° apart) and 3 Cs at 3.82 to 4.51 Å. Se2 and Se8 have 2 Sn at 2.55 to 2.60 Å (84 to 98° apart) and 2 Cs at 3.93 to 4.28 Å. Se3 and Se7 have 1 Sn at 2.48 to 2.50 Å, 1 Hg at 2.68 to 2.70 Å (Sn–Se–Hg 96 to 101°) and 2 Cs at 3.71 to 3.86 Å. Se4 has 1 Sn at 2.49 Å, 1 Hg at 2.69 Å (Sn–Se–Hg 96°) and 3 Cs (1 at 3.91, 1 at 4.09 and 1 at 4.23 Å). Se5 has 1 Sn at 2.49 Å, 1 Hg at 2.68 Å (Sn–Se–Hg 105°) and 1 Cs at 3.78 Å. The shortest Sn–Sn distance is 3.44 Å and Hg–Sn 3.86 Å.", "Formation energy: −0.724 eV per atom, from bcc Cs (space group Im-3m), solid Hg (space group R-3m), grey Sn (space group Fd-3m) and trigonal Se (space group P3_121).", "Magnetism: no moments survive from a start with parallel spins.", "Band gap (r²SCAN): 1.54 eV, indirect, from a point near k = (0, 0.22, 0) to Γ. At their nearest, the two edges' k-points lie 0.11 Å⁻¹ apart. The least direct gap is 1.55 eV, at Γ. Here k is in the reciprocal axes of the conventional cell."]}, "run_times": {"this_calculation": ["The learned potential PET-MAD, first guess at the structure, which DFT may not use (56 atoms): 12 s on 4 vCPUs (AMD EPYC).", "ABINIT, r²SCAN single point (56 atoms, 4 k-points, spin-polarised, light settings): 22 min on 32 vCPUs (AMD EPYC).", "The learned potential PET-OMat, finite-difference Hessian to precondition DFT's relaxation, 3 runs (56 atoms): 15 to 19 s each on 4 vCPUs, summing to 51 s.", "ABINIT, r²SCAN relaxation, 2 runs (56 atoms, 4 k-points): 93 min (3 steps) and 3.6 h (6 steps) on 16 vCPUs (AMD EPYC).", "ABINIT, r²SCAN relaxation (56 atoms, 12 k-points, 3 steps): 81 min on 32 vCPUs (Intel Xeon).", "ABINIT, r²SCAN single point with band energies, unfinished (56 atoms, 6 k-points): 64 min on 16 vCPUs (AMD EPYC).", "ABINIT, r²SCAN single point with band energies (56 atoms, 12 k-points, bands at 50 k-points): 80 min on 32 vCPUs (Intel Xeon).", "Together these used 198 vCPU-hours."]}}